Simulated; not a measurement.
{"formula": "Y3SbO7", "space_group": "Cmcm", "property": "barrier to an ion's migration", "of": {"ion": "Y", "charge": 3, "mechanism": "vacancy", "path": "the easiest"}, "method": {"name": "HSE06 in a supercell, on paths from nudged elastic bands in the learned potential PET-MAD", "program": "The DFT code, with UPET 0.3.1 and ASE 3.30 for the paths", "known_error": "In our tests on 21 barriers of charged defects in insulators, nearly all of them vacancies, HSE06 missed the measured one by 0.16 eV on average and was too low in 17, where r²SCAN missed by 0.13 eV; none of those had a charge of over 2, for which supercells err more."}, "notes": ["The barrier is the least energy, above the lowest form of one isolated vacancy, at which the hops that were found join into an endless path. The energy to make the vacancy, its binding to other defects, and zero-point motion are left out.", "The supercell has 88 atoms and repeats every 10.5 Å, with the crystal's lattice held. The vacancy is made by removing Y³⁺, against a uniform background charge, so no polaron goes with it. A real vacancy may take a lower charge than that. The lattice is r²SCAN's, and HSE06's own could give another barrier. The potential has no notion of charge, so its own energies may be those of another charge.", "The potential's own figures come from structures that the learned potential PET-MAD relaxed and DFT didn't. The potential was trained on r²SCAN, and has no notion of charge.", "HSE06 samples the supercell's whole zone with one special k-point.", "Within one search, any second potential only recalculates the energies, with no atom moved, and its figures aren't given here.", "An element's sites are numbered in the order in which the structure lists them.", "The search follows a limited number of forms and hops, and can miss a lower path.", "Fixed settings of the search for hops, unless a run says otherwise: BFGS relaxes the defect's forms to 0.015 eV/Å or for 150 steps, whichever comes first. Each hop is first relaxed halfway along, in up to 5 of the roomiest ways past the atoms in between. Only hops that may bear on a barrier, and a few more, get a band, by one of those ways. Another way gets one only if its middle lies below that band's top, so a lower way can be missed. A band starts with 5 to 9 images between its ends, and has springs of 1 eV/Å² and the improved tangent. FIRE moves it to 0.3 eV/Å or for 25 steps, and then, with its top image climbing and looser limits for the others, to 0.04 eV/Å or for 80 steps. A band that passes a resting place is split there. A top image that hasn't settled is then moved on its own, by BFGS. A hop is given up if its ends relax to other places, if over 0.12 eV/Å is left on its top image, or if an atom jumps over 2.2 Å between images. In a larger cell BFGS relaxes each form and saddle to 0.01 eV/Å or for 110 steps, with a saddle kept from moving along its unstable mode, or along its band if none is found. It counts as lost there if its fastest atom's distance to one of its 4 nearest neighbours changes by over 0.3 Å. Any band still running 120 minutes into the search is stopped, and so is any relaxation at 180 minutes.", "Fixed settings of the denser bands in PET-MAD: up to 12 hops that still have no saddle, and may decide the easiest path or the barrier that was asked for, get such bands from two starts, and keep the lower. Those have 7 to 35 images between their ends, whatever number the run has set, and springs of 5 eV/Å². FIRE moves them whole for up to 250 steps, and only then do their top images climb, by BFGS. They are given up 220 minutes into the search, and in this potential the search's other two limits on time are 180 minutes longer than usual.", "Fixed settings of DFT's correction of a hop: it takes up to 10 quasi-Newton steps, which start from the potential's force constants and move no atom over 0.2 Å. They end once the next is predicted to change the energy by under 0.02 eV, or 0.06 after the last that is allowed, and that change is added. A saddle whose first forces reach 0.15 eV/Å (rms) is also tested by a step off it, if any step is left. HSE06 takes its own such steps after the semilocal functional's, from that one's geometry and force constants wherever it has settled the cell.", "The values leave out spin–orbit coupling.", "The remaining notes are on the crystal's structure and ground state.", "The gap in r²SCAN is typically 20 to 30% too narrow, by our tests."], "caution": "Some of these results are doubtful; see the notes after them.", "structure": {"cell": {"a": 7.422, "b": 10.495, "c": 7.462}, "sites": [["Y", "4a", 0, 0, 0], ["Y", "8g", 0.2343, 0.2656, 0.25], ["Sb", "4b", 0, 0.5, 0], ["O", "4c", 0, 0.1376, 0.25], ["O", "4c", 0, 0.4322, 0.25], ["O", "4c", 0, 0.8703, 0.25], ["O", "16h", 0.1959, 0.3755, 0.5299]], "relaxed_in": "r²SCAN", "starting_structure": "a calculated one from the Materials Project"}, "values": {"barrier_eV": 2.5, "path_crosses_the_crystal": "along c", "hops_calculated_in_DFT": [{"between": "Y1 and Y2", "length_Å": 3.66, "saddle_above_the_lowest_form_eV": 2.5}, {"between": "Y2 and Y2", "length_Å": 3.75, "saddle_above_the_lowest_form_eV": 2.95}], "neighbours_of_the_moving_ion": {"at_the_limiting_saddle": "4 O at 2.08 to 2.22 Å, 1 more O at 2.46 Å and 2 Y at 3.06 to 3.35 Å", "nearest_other_atom_there": "Sb at 3.36 Å", "nearest_O_there_had_they_not_moved": "1.70 to 2.86 Å", "nearest_O_when_it_is_on_its_lattice_site": "7 at 2.20 to 2.47 Å"}, "by_the_learned_potential_alone": {"barrier_without_size_correction_eV": null, "energies_along_the_limiting_hop_without_size_correction_eV": [0.0, 0.29, 1.81, 2.6, 2.6, 2.6, 1.74, 0.78, 0.5], "limiting_hop_bows_by_Å": 0.8}}, "ground_state": {"method": "r²SCAN", "program": "dft", "energy_above_hull_meV_per_atom": 0, "magnetic_order": "none"}, "notes_on_the_results": {"notes": ["As the potential relaxes it in this supercell, without DFT, the vacancy is lowest at Y1. It is 0.50 eV higher at Y2.", "The barrier isn't corrected for the strain between the defect and its periodic copies, which is often worth 0.1 eV. The potential's correction, from a cell of 176 atoms (12.9 Å), wasn't applied, since its energies shift there against each other by up to 0.22 eV, which is more than strain would explain, so the cell's size may matter more than usual. With the larger cell's energies, the potential's own barrier would go from 2.60 to 2.68 eV. No elastic band was run there, and its forms and saddles were only relaxed again, so one of them may have turned into another. By a sum over point charges, the charge's interaction with its copies makes the barrier too high by about 1.2 eV divided by the static permittivity, which wasn't calculated.", "For comparison, r²SCAN by the DFT code puts the limiting saddle 2.64 eV above the same form of the vacancy, in the same supercell, where HSE06 has 2.50.", "On the vacancy as r²SCAN had relaxed it, HSE06 found forces of 0.09 eV/Å (rms), and took 1 step, which moved atoms by up to 0.03 Å. On the saddle as r²SCAN had relaxed it, HSE06 found forces of 0.10 eV/Å (rms), and took 1 step, which moved atoms by up to 0.06 Å.", "Of 8 candidate hops, the potential has a finished band for 6. The search dropped 2 of the 8 beforehand, for lying over about 5 eV halfway or for sliding to another resting place. With no correction for the cell's size, it has the limiting hop's top at 2.60 eV. The lowest hops that this calculation left to the potential are one from Y2 to Y2, of 3.94 Å along a, with its top at 2.85 eV; one from Y1 to Y1, of 3.73 Å along c, at 3.17 eV; one from Y1 to Y2, of 3.78 Å along ⟨111⟩, at 3.48 eV.", "HSE06's barrier was sought only for the easiest path. In the semilocal functional, the easiest path takes 2.64 eV, and joining hops into one network in all three directions takes 2.98 eV, by a calculation that rests partly on structures which only the potential relaxed.", "The potential's own barrier has no value, since the vacancy's forms shift against each other by 0.22 eV between supercells of 88 and 176 atoms. Taken as they stand, its energies give 2.60 eV in this supercell.", "The remaining notes are on the crystal's structure and ground state.", "Learned potentials relaxed some other structures of this formula and put them higher, and DFT didn't calculate them, so one may still be lower."]}, "run_times": {"this_property": ["HSE06 single point, 7 runs: from 12 s (22 atoms, 3×3×3 k-mesh) to 63 s (87 atoms, 1 k-point, charged cell) on 16 vCPUs (AMD EPYC), summing to 5.2 min.", "The learned potential PET-MAD, relaxations and nudged elastic bands for a vacancy's hops, then single points of the smaller cell in PET-OMat (87 atoms, at least 6 paths, minima and saddles relaxed again with 175 atoms): 21 min on 16 vCPUs (AMD EPYC).", "The learned potential PET-MAD, finite-difference Hessian to precondition DFT's steps, 3 runs (87 atoms): 86 to 98 s each on 4 vCPUs (AMD EPYC), summing to 4.6 min.", "r²SCAN single point, 10 runs (87 atoms, 1 k-point, charged cell): 23 to 40 s each on 4 vCPUs (AMD EPYC), summing to 4.9 min.", "Together these used 7.5 vCPU-hours."]}}